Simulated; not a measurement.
{"subject": "A step of wet etching: the Si–Si bond of SiH₂(OH)–SiH₃, attacked in water by H₃O⁺ (hydrolysis), with 3 further water molecules", "context": "The cluster is a free molecule that stands for one site of silicon, with no lattice to hold it. The etchant is met in acid baths. Clusters and etchants are crossed systematically, so this needn't be a workable etch, and one step's rate isn't a film's etch rate.", "cluster_smiles": "O[SiH2:1][SiH3:2]", "etchant_smiles": "[OH3+:3]", "numbered_atoms": "1 is the centre, 2 leaves it, and 3 or an atom like it attacks. Protons on N, O, S and halogens are free to move, so the names are of the starting forms.", "total_charge": 1, "method": {"search": "A learned potential (OrbMol-v2), with a correction for the solvent that we fitted to DFT, searched at random for the complexes, intermediates and saddles, with protons passing directly or by way of the other molecules. It kept only paths on which the named etchant breaks the named bond, though a water may bind the centre too, and which leave the cluster's other bonds whole. So an attack by another of the molecules, on another bond or on a capping group may be faster. Most of that search ran on a quicker network that we taught to copy the potential, which then refined the lowest. All structures are closed shells, so no path by way of radicals, or of the solid's own electrons and holes, was searched.", "structures_and_vibrations": "B3LYP-D4 in PySCF, in a C-PCM continuum of water with SMD's radii (but at least 2 Å for metals), then converged the lowest candidates, followed each saddle downhill to both its ends by relaxations in short steps, and gave the vibrations, by differences of its forces. Its basis is def2-SVP on H to F, and def2-TZVP on heavier atoms without the main groups' f functions, with diffuse functions on N, chalcogens and halogens. Every structure, vibration and energy here is from DFT or beyond. ", "energies": "Final energies are single points by PySCF, in the def2-TZVPD basis with density fitting, in SMD's continuum of water at 25 °C, with SMD18's radii for Br and I and at least 2 Å for each metal. Elements past Kr have def2's scalar-relativistic core potentials, and there is no other relativity, no spin–orbit coupling and no counterpoise correction. The second continuum is C-PCM, with 1.2 times the van der Waals radii (1.32 Å for H, and at least 2.4 Å for metals) and no surface tensions. The values in a vacuum are on the same structures. There most ions with two or more negative charges don't bind their last electrons, which only the basis holds in. CCSD(T) is a composite estimate of its basis limit in a vacuum, with ωB97M-V's solvation energy added: Hartree–Fock in quadruple zeta, MP2's correlation extrapolated from triple and quadruple zeta (both by PySCF), and Psi4's DLPNO-CCSD(T) less its local MP2 in triple zeta, with its normal cut-offs, but for a tight one on pairs and looser ones on triples. The bases are jun-cc-pV(n+d)Z for H, B to F and Al to Cl, cc-pwCVnZ for the d block, and aug-cc-pwCVnZ less its highest diffuse shell for the heavier p block, with core potentials from Cu on. The d block's outer cores and the heavier p block's d shells are correlated, and other cores are frozen. On 14 small reactions of ours, the local approximation was 0.014 eV (0.6% of their mean size) from canonical CCSD(T) on average, and at most 0.04 eV (3%), and bound every complex a little too weakly.", "charges_and_bond_orders": "Charges, Wiberg's bond orders (both in intrinsic atomic orbitals) and frontier levels are ωB97M-V's in SMD. Atoms are numbered by their lines in that point's own structure, and angles are in degrees.", "free_energies": "A free energy adds to each method's energy the zero-point and thermal terms of a rigid rotor and harmonic oscillator, with Grimme's free-rotor entropy for soft modes, at 1 mol/L. Each state is the lowest arrangement that was found for it, with no symmetry number or entropy of conformers, so values are for one bond. Changes of conformer and of hydrogen bonds, the moves of protons away from an intermediate's centre or within the reactants' and products' complexes, and a metal's uptake of water are all taken to be fast.", "barriers_and_rates": "The barrier is the largest rise in free energy along the path, from the separate reactants, their complex, or any intermediate that is reached before that rise's top. B3LYP-D4, with estimated thermal terms, judges which minima off the path are so reached. But where such a minimum seemed deep enough to raise the barrier, and its way in lay within about 30 kJ/mol of that top, ωB97M-V at 25 °C settles it for all methods. Every method's barrier is along the path that is lowest by ωB97M-V, which needn't be its own lowest. Rates are Eyring's, with no tunnelling or recrossing. The continuum is that of pure water at 25 °C at every temperature, which is a rough stand-in for a hot or concentrated bath, and its own entropy is counted in the energy. Bringing molecules together costs a gas's entropy here, so a barrier from the separate reactants probably grows too fast with temperature, by roughly 15 kJ/mol in 100 K, and these rates give no reliable activation energy."}, "known_errors": "These calculations missed their check against measurements, in every method. On 31 measured rates of molecules in water, ωB97M-V's barriers are 13 kJ/mol (17%) off on average, which is over a hundredfold in rate. It orders 49 of 53 clearly different pairs of molecules' rates rightly, but its differences are about as far off as the measured ones are large. Against 19 etch rates of Si, Ge and their compounds, each taken as one site's barrier, it's 27 kJ/mol (30%) off, and orders only 16 of 21 clear pairs rightly, so it doesn't predict selectivities. Its 22 activation energies are 30 kJ/mol (51%) too low on average. No molecule tested an oxidation, fluoride's attack on Si, or any bond of Si or Ge but Si–O, and nothing tested HfO₂, ZrO₂, a low-k film or any III–V compound but AlN. For Si–Si and Si–H bonds, ωB97M-V's barriers are 4 kJ/mol (5%) off on average against five etch rates of silicon, in baths with no oxidant. H₃O⁺ has to stay beside the bond, and one of its own few waters attacks, so its barrier is probably higher than in a bath. Water's own path also runs in such a bath, so a barrier above water's doesn't mean that this etchant slows the step. In our own tests, three new searches in place of the one, with an earlier and less thorough way of following them up, moved 102 barriers by 4 kJ/mol (6%) on average, 13 of them by over 10, and by at most 26. Converging and vibrating the structures again in a triple-zeta basis on every atom moved 21 smaller cases' barriers by 1.2 kJ/mol (1.4%) on average, and by at most 4. The forces leave out the grid's response. Adding it, on a finer grid, moved 34 structures' free energies by 0.3 kJ/mol on average (0.4% of a typical barrier), and by at most 3.", "separate_reactants": {"about": "The zero of every level is the cluster alone at 1 mol/L, and the etchant together with its waters at 1 mol/L, each in the continuum.", "cluster": {"centre": "Si2", "centre's_charge": 0.87, "centre's_neighbours": [{"atoms": "Si2–Si3", "group": "SiH₃, which leaves", "length_ang": 2.346, "bond_order": 0.99, "charge": 0.37}, {"atoms": "Si2–O1", "group": "OH", "length_ang": 1.669, "bond_order": 0.75, "charge": -0.92, "hydrogen_bonds_accepted": 0, "angle_from_the_leaving_atom": 106}, {"atoms": "Si2–H5", "group": "H", "length_ang": 1.489, "bond_order": 0.91, "charge": -0.18, "angle_from_the_leaving_atom": 111}, {"atoms": "Si2–H6", "group": "H", "length_ang": 1.489, "bond_order": 0.9, "charge": -0.18, "angle_from_the_leaving_atom": 111}], "highest_filled_eV": -10.13, "lowest_empty_eV": 0.879}, "etchant_with_its_waters": {"molecules": "H₃O⁺ + 3 H₂O", "highest_filled_eV": -12.24, "imaginary_modes_counted_as_real_per_cm": ["30i"]}}, "mechanism": "direct: no adduct of the new group was found to lie on the path", "lowest_path_found": [{"point": "the reactants' complex", "molecules": "Si₂H₆O + H₃O⁺ + 3 H₂O", "free_energy_at_25_C_kJ_per_mol": {"ωB97M-V": 32.1, "PBE0-D3(BJ)": 25.1, "r²SCAN-D4": 26.9, "LC-ωPBE-D3(BJ)": 32.2, "CCSD(T)": 32.5, "ωB97M-V in C-PCM": 34.4}, "energy_without_thermal_terms_by_ωB97M-V_kJ_per_mol": -30.5, "centre": "Si2", "centre's_charge": 0.86, "centre's_neighbours": [{"atoms": "Si2–Si3", "group": "SiH₃, which leaves", "length_ang": 2.352, "bond_order": 0.97, "charge": 0.35}, {"atoms": "Si2–O1", "group": "OH", "length_ang": 1.676, "bond_order": 0.72, "charge": -0.88, "hydrogen_bonds_accepted": 1, "angle_from_the_leaving_atom": 110}, {"atoms": "Si2–H9", "group": "H", "length_ang": 1.482, "bond_order": 0.94, "charge": -0.15, "angle_from_the_leaving_atom": 112}, {"atoms": "Si2–H10", "group": "H", "length_ang": 1.487, "bond_order": 0.92, "charge": -0.16, "angle_from_the_leaving_atom": 111}]}, {"point": "saddle 1", "what": "Between the two ends of its descents, Si2–O5 forms, Si2–Si3 breaks, H8 moves from O1 to Si3, H14 moves from O5 to O4 and H18 moves from O7 to O1.", "unstable_mode_per_cm": "108i", "that_mode_mostly_changes": ["Si2–Si3", "Si3–H8"], "free_energy_at_25_C_kJ_per_mol": {"ωB97M-V": 151.2, "PBE0-D3(BJ)": 150.7, "r²SCAN-D4": 148.8, "LC-ωPBE-D3(BJ)": 168.4, "CCSD(T)": 163.3, "ωB97M-V in C-PCM": 170.6}, "energy_without_thermal_terms_by_ωB97M-V_kJ_per_mol": 89.1, "centre": "Si2", "centre's_charge": 1.31, "centre's_neighbours": [{"atoms": "Si2–Si3", "group": "SiH₃, which leaves", "length_ang": 3.251, "bond_order": 0.23, "charge": -0.25}, {"atoms": "Si2–O1", "group": "OH", "length_ang": 1.68, "bond_order": 0.66, "charge": -0.85, "hydrogen_bonds_accepted": 1, "angle_from_the_leaving_atom": 77}, {"atoms": "Si2–O5", "group": "OH", "length_ang": 1.695, "bond_order": 0.66, "charge": -0.83, "hydrogen_bonds_accepted": 1, "angle_from_the_leaving_atom": 177}, {"atoms": "Si2–H9", "group": "H", "length_ang": 1.471, "bond_order": 0.89, "charge": -0.18, "angle_from_the_leaving_atom": 77}, {"atoms": "Si2–H10", "group": "H", "length_ang": 1.469, "bond_order": 0.88, "charge": -0.18, "angle_from_the_leaving_atom": 77}], "other_changing_bonds": [{"atoms": "O1–H18", "length_ang": 1.459, "bond_order": 0.22}, {"atoms": "Si3–H8", "length_ang": 2.531, "bond_order": 0.08}, {"atoms": "O4–H14", "length_ang": 1.047, "bond_order": 0.61}, {"atoms": "O5–H14", "length_ang": 1.464, "bond_order": 0.21}, {"atoms": "O7–H18", "length_ang": 1.049, "bond_order": 0.6}]}, {"point": "the products' complex", "molecules": "SiH₄O₂ + SiH₄ + H₃O⁺ + 2 H₂O", "energy_without_thermal_terms_by_ωB97M-V_kJ_per_mol": -120.0, "centre": "Si2", "centre's_charge": 1.39, "centre's_neighbours": [{"atoms": "Si2–Si3", "group": "SiH₄, which leaves", "length_ang": 4.451, "bond_order": 0, "charge": 0.57}, {"atoms": "Si2–O1", "group": "OH", "length_ang": 1.666, "bond_order": 0.72, "charge": -0.87, "hydrogen_bonds_accepted": 1}, {"atoms": "Si2–O5", "group": "OH", "length_ang": 1.638, "bond_order": 0.79, "charge": -0.92, "hydrogen_bonds_accepted": 0}, {"atoms": "Si2–H9", "group": "H", "length_ang": 1.476, "bond_order": 0.89, "charge": -0.19}, {"atoms": "Si2–H10", "group": "H", "length_ang": 1.477, "bond_order": 0.88, "charge": -0.2}]}], "barrier": {"range_over_the_methods_kJ_per_mol": 21.8, "that_range_as_percent_of_ωB97M-V's_barrier": 14, "by_ωB97M-V_it_runs": "from the separate reactants to saddle 1", "its_parts_by_ωB97M-V_kJ_per_mol": {"energy_in_a_vacuum": 299.6, "the_continuum": -210.5, "zero_point_energy": 8.1, "thermal_enthalpy": -5.6, "minus_T_times_entropy": 59.5}, "the_same_rise_by_the_structures'_B3LYP-D4_kJ_per_mol": 161.7}, "rates": [{"celsius": 25, "barrier_by_ωB97M-V_kJ_per_mol": 151.2, "log10_of_the_rate_per_second_with_1_mol_per_L_of_etchant": {"ωB97M-V": -13.7, "PBE0-D3(BJ)": -13.6, "r²SCAN-D4": -13.3, "LC-ωPBE-D3(BJ)": -16.7, "CCSD(T)": -15.8, "ωB97M-V in C-PCM": -17.1}, "log10_of_the_dilute_rate_constant_from_the_separate_reactants_by_ωB97M-V_L_per_mol_s": -13.7}, {"celsius": 80, "barrier_by_ωB97M-V_kJ_per_mol": 162.0, "log10_of_the_rate_per_second_with_1_mol_per_L_of_etchant": {"ωB97M-V": -11.1, "PBE0-D3(BJ)": -11.0, "r²SCAN-D4": -10.7, "LC-ωPBE-D3(BJ)": -13.7, "CCSD(T)": -12.9, "ωB97M-V in C-PCM": -14.0}}, {"celsius": 160, "barrier_by_ωB97M-V_kJ_per_mol": 177.8, "log10_of_the_rate_per_second_with_1_mol_per_L_of_etchant": {"ωB97M-V": -8.5, "PBE0-D3(BJ)": -8.4, "r²SCAN-D4": -8.2, "LC-ωPBE-D3(BJ)": -10.6, "CCSD(T)": -10.0, "ωB97M-V in C-PCM": -10.8}}], "another_path": {"mechanism": "associative: the centre takes a new group, and the bond breaks afterwards", "points": ["the reactants' complex", {"point": "saddle 2", "what": "Between the two ends of its descents, Si2–O5 forms and H21 moves from O7 to O1.", "unstable_mode_per_cm": "596i", "that_mode_mostly_changes": ["O1–H21", "O7–H21"], "free_energy_at_25_C_kJ_per_mol": {"PBE0-D3(BJ)": 57.5, "r²SCAN-D4": 55.6, "LC-ωPBE-D3(BJ)": 57.7, "CCSD(T)": 65.6, "ωB97M-V in C-PCM": 54.3}, "energy_without_thermal_terms_by_ωB97M-V_kJ_per_mol": -3.0, "centre": "Si2", "centre's_charge": 0.79, "centre's_neighbours": [{"atoms": "Si2–Si3", "group": "SiH₃, which leaves", "length_ang": 2.347, "bond_order": 0.98, "charge": 0.38}, {"atoms": "Si2–O1", "group": "OH", "length_ang": 1.798, "bond_order": 0.53, "charge": -0.78, "hydrogen_bonds_accepted": 1, "angle_from_the_leaving_atom": 97}, {"atoms": "Si2–O5", "group": "OH₂", "length_ang": 2.299, "bond_order": 0.21, "charge": -0.73, "hydrogen_bonds_accepted": 0, "angle_from_the_leaving_atom": 81}, {"atoms": "Si2–H9", "group": "H", "length_ang": 1.475, "bond_order": 0.94, "charge": -0.14, "angle_from_the_leaving_atom": 118}, {"atoms": "Si2–H10", "group": "H", "length_ang": 1.475, "bond_order": 0.92, "charge": -0.16, "angle_from_the_leaving_atom": 121}], "other_changing_bonds": [{"atoms": "O1–H21", "length_ang": 1.222, "bond_order": 0.41}, {"atoms": "O7–H21", "length_ang": 1.199, "bond_order": 0.43}]}, {"point": "intermediate 1", "what": "an adduct", "molecules": "Si₂H₉O₂⁺ + 3 H₂O", "free_energy_at_25_C_kJ_per_mol": {"ωB97M-V": 40.3, "PBE0-D3(BJ)": 42.0, "r²SCAN-D4": 44.8, "LC-ωPBE-D3(BJ)": 40.1, "CCSD(T)": 44.1, "ωB97M-V in C-PCM": 36.9}, "energy_without_thermal_terms_by_ωB97M-V_kJ_per_mol": -13.2, "centre": "Si2", "centre's_charge": 0.81, "centre's_neighbours": [{"atoms": "Si2–Si3", "group": "SiH₃, which leaves", "length_ang": 2.35, "bond_order": 0.98, "charge": 0.35}, {"atoms": "Si2–O1", "group": "OH₂", "length_ang": 2.061, "bond_order": 0.32, "charge": -0.71, "hydrogen_bonds_accepted": 0, "angle_from_the_leaving_atom": 90}, {"atoms": "Si2–O5", "group": "OH₂", "length_ang": 1.877, "bond_order": 0.44, "charge": -0.72, "hydrogen_bonds_accepted": 0, "angle_from_the_leaving_atom": 98}, {"atoms": "Si2–H9", "group": "H", "length_ang": 1.473, "bond_order": 0.93, "charge": -0.15, "angle_from_the_leaving_atom": 119}, {"atoms": "Si2–H10", "group": "H", "length_ang": 1.473, "bond_order": 0.93, "charge": -0.15, "angle_from_the_leaving_atom": 119}], "imaginary_modes_counted_as_real_per_cm": ["43i"]}, {"point": "saddle 3", "what": "Between the two ends of its descents, Si2–Si3 breaks, H17 moves from O5 to Si3 and H18 moves from O1 to O7.", "unstable_mode_per_cm": "162i", "that_mode_mostly_changes": ["Si2–Si3"], "free_energy_at_25_C_kJ_per_mol": {"ωB97M-V": 156.2, "PBE0-D3(BJ)": 154.0, "r²SCAN-D4": 151.6, "LC-ωPBE-D3(BJ)": 172.5, "CCSD(T)": 168.9, "ωB97M-V in C-PCM": 176.6}, "energy_without_thermal_terms_by_ωB97M-V_kJ_per_mol": 90.7, "centre": "Si2", "centre's_charge": 1.25, "centre's_neighbours": [{"atoms": "Si2–Si3", "group": "SiH₃, which leaves", "length_ang": 3.058, "bond_order": 0.3, "charge": -0.22}, {"atoms": "Si2–O1", "group": "OH", "length_ang": 1.686, "bond_order": 0.68, "charge": -0.83, "hydrogen_bonds_accepted": 1, "angle_from_the_leaving_atom": 84}, {"atoms": "Si2–O5", "group": "OH", "length_ang": 1.687, "bond_order": 0.68, "charge": -0.83, "hydrogen_bonds_accepted": 1, "angle_from_the_leaving_atom": 84}, {"atoms": "Si2–H9", "group": "H", "length_ang": 1.474, "bond_order": 0.87, "charge": -0.17, "angle_from_the_leaving_atom": 71}, {"atoms": "Si2–H10", "group": "H", "length_ang": 1.487, "bond_order": 0.84, "charge": -0.21, "angle_from_the_leaving_atom": 176}], "other_changing_bonds": [{"atoms": "O1–H18", "length_ang": 1.473, "bond_order": 0.21}, {"atoms": "O7–H18", "length_ang": 1.045, "bond_order": 0.61}]}, "the products' complex"], "barrier_at_25_C_kJ_per_mol": {"ωB97M-V": 156.2, "PBE0-D3(BJ)": 154.0, "r²SCAN-D4": 151.6, "LC-ωPBE-D3(BJ)": 172.5, "CCSD(T)": 168.9, "ωB97M-V in C-PCM": 176.6}}, "net_reaction": {"about": "That bond's reaction with the neutral reagent, between separate molecules in the continuum with no explicit water, each at 1 mol/L but for water, which is pure. Against eight measured equilibria, ωB97M-V's net reactions are 28 kJ/mol (109%) too favourable for the four in which HF replaces a borate's OH, and 6 (47%) off on average for the rest.", "smiles": "O + O[SiH2][SiH3] >> O[SiH2]O + [SiH4]", "free_energy_at_25_C_kJ_per_mol": {"ωB97M-V": -119.4, "PBE0-D3(BJ)": -98.7, "r²SCAN-D4": -112.8, "LC-ωPBE-D3(BJ)": -105.2, "CCSD(T)": -114.3, "ωB97M-V in C-PCM": -123.4}, "energy_without_thermal_terms_by_ωB97M-V_kJ_per_mol": -106.0}, "starts_in_the_search": 8591, "series": ["Si–SiH₃, with H or OH on the centre, in which what changes is the number of OH groups on the centre", "MH₂(OH)–M′H₃, in which what changes is the elements M and M′", "SiH₂(OH) bound to a larger piece of Si or SiGe, in which what changes is the group that leaves", "SiH₂(OH) bound to a substituted Si, in which what changes is the group that leaves", "SiH₂(OH) bound to a dopant, in which what changes is the group that leaves", "SiH₂(OH)–SiH₃ with each etchant"], "structures_ang": {"the separate cluster": ["O 1.200 1.192 0.939", "Si -0.329 0.684 0.506", "Si -0.036 -1.177 -0.893", "H 1.281 1.957 1.530", "H -1.120 0.325 1.715", "H -1.060 1.772 -0.199", "H 0.677 -2.265 -0.173", "H -1.366 -1.682 -1.326", "H 0.752 -0.807 -2.098"], "the reactants' complex": ["O 1.016 0.961 0.676", "Si 1.740 -0.312 1.492", "Si 0.292 -2.165 1.557", "O 0.393 0.933 -1.849", "O -2.039 1.527 -1.381", "O 0.520 -1.483 -2.733", "O -1.504 1.667 1.335", "H 0.122 1.257 0.997", "H 2.976 -0.611 0.731", "H 2.109 0.118 2.866", "H 0.005 -2.639 0.176", "H -0.994 -1.784 2.200", "H 0.902 -3.281 2.327", "H -1.983 1.645 -0.403", "H 0.743 0.932 -0.897", "H 0.453 -0.027 -2.200", "H -0.607 1.184 -1.753", "H -2.327 2.384 -1.733", "H 1.399 -1.709 -3.080", "H 0.364 -2.118 -2.013", "H -1.954 1.007 1.888", "H -1.628 2.513 1.797"], "saddle 1": ["O -0.238 -0.899 1.019", "Si -1.452 -0.581 -0.098", "Si -2.810 0.311 2.718", "O 0.940 0.486 -2.794", "O -0.673 -0.981 -1.549", "O 2.730 1.111 -1.027", "O 2.251 -0.703 0.779", "H -0.611 -0.638 1.900", "H -2.605 -1.487 0.009", "H -1.750 0.842 -0.313", "H -4.078 0.682 1.955", "H -2.665 1.607 3.508", "H -3.470 -0.523 3.811", "H 0.249 -0.117 -2.288", "H 0.478 1.278 -3.129", "H 1.651 0.787 -2.128", "H -0.492 -1.915 -1.747", "H 1.209 -0.789 0.869", "H 2.625 2.007 -0.659", "H 3.638 1.077 -1.379", "H 2.469 0.001 0.076", "H 2.605 -1.557 0.468"], "the products' complex": ["O -0.575 1.191 1.795", "Si -0.784 2.317 0.586", "Si -1.920 -1.916 -0.185", "O 0.742 0.172 -2.149", "O -1.185 1.645 -0.852", "O 2.329 -0.909 -0.401", "O 1.622 -0.374 1.893", "H -1.347 0.708 2.132", "H -1.898 3.220 0.936", "H 0.529 2.993 0.526", "H -0.461 -1.883 0.069", "H -2.196 -1.451 -1.565", "H -2.414 -3.308 -0.029", "H -0.505 1.122 -1.342", "H 0.313 -0.507 -2.697", "H 1.243 0.725 -2.773", "H -2.614 -1.038 0.789", "H 0.817 0.208 1.895", "H 1.700 -0.495 -1.087", "H 2.282 -1.876 -0.511", "H 2.314 0.122 2.360", "H 2.007 -0.662 0.611"], "saddle 2": ["O 0.943 1.354 1.808", "Si 0.728 -0.361 1.314", "Si -1.612 -0.325 1.137", "O 0.070 -1.602 -2.033", "O 0.394 -2.505 0.553", "O -0.201 1.233 -2.027", "O 0.466 2.822 -0.053", "H 1.784 1.600 2.231", "H 1.313 -1.031 2.491", "H 1.591 -0.336 0.118", "H -2.083 -0.946 -0.125", "H -2.123 1.069 1.204", "H -2.183 -1.087 2.279", "H -0.082 0.256 -1.993", "H -0.739 -1.950 -2.442", "H 0.779 -1.839 -2.653", "H 0.316 -2.376 -0.425", "H 1.161 -3.086 0.684", "H 0.197 2.218 -0.823", "H -1.125 1.364 -2.292", "H 0.708 2.142 0.905", "H -0.301 3.386 0.143"], "intermediate 1": ["O -1.142 -1.826 -1.445", "Si -0.941 -0.260 -0.120", "Si 1.293 -0.882 0.262", "O 0.382 -1.659 -3.583", "O -0.993 1.227 1.025", "O -0.673 0.648 3.545", "O 0.537 3.235 0.365", "H -1.119 -2.729 -1.087", "H -1.261 0.584 -1.284", "H -2.015 -0.926 0.638", "H 1.349 -2.283 0.758", "H 2.057 -0.816 -1.012", "H 1.951 0.004 1.258", "H 0.253 -2.359 -4.243", "H 0.298 3.608 -0.499", "H -1.171 1.216 4.155", "H -0.871 1.049 2.014", "H -0.406 2.013 0.774", "H -0.566 -1.818 -2.271", "H 0.254 0.737 3.821", "H 1.320 -1.716 -3.338", "H 1.462 2.953 0.266"], "saddle 3": ["O -0.002 -0.623 1.475", "Si -1.219 0.368 0.858", "Si -2.760 -2.253 0.530", "O 0.462 1.450 -2.284", "O -1.332 0.438 -0.823", "O 2.670 1.378 -0.907", "O 2.448 -0.097 1.226", "H -0.210 -1.573 1.407", "H -2.479 0.443 1.621", "H -0.540 1.674 1.070", "H -2.746 -3.629 -0.120", "H -4.155 -1.812 0.113", "H -3.082 -2.672 1.956", "H -0.292 1.022 -1.701", "H 1.340 1.410 -1.766", "H 0.564 0.919 -3.096", "H -1.733 -0.366 -1.204", "H 1.434 -0.319 1.355", "H 3.408 1.050 -1.452", "H 2.916 2.290 -0.668", "H 2.757 0.402 2.005", "H 2.552 0.500 0.405"]}, "run_times": ["search by a learned potential (OrbMol-v2) plus a model of solvation, 2 runs (13 to 22 atoms): 310 to 1,117 s each on 16 vCPUs (AMD EPYC).", "convergence of saddles, with the descents to their ends, by B3LYP-D4 in C-PCM water, in PySCF, 3 runs (22 atoms): 555 to 752 s each on 8 vCPUs (AMD EPYC, Intel Xeon).", "relaxation of the lowest candidates by B3LYP-D4 in C-PCM water, in PySCF, 3 runs (22 atoms): 314 to 434 s each on 8 vCPUs (AMD EPYC, Intel Xeon).", "vibrations by B3LYP-D4 in C-PCM water, in PySCF, 6 runs (22 atoms): 338 to 825 s each on 16 vCPUs (AMD EPYC, Intel Xeon).", "search by a learned potential (OrbMol-v2) plus a model of solvation, 4 runs (3 to 9 atoms): 10 to 135 s each on 4 vCPUs (AMD EPYC).", "relaxation of the lowest candidates by B3LYP-D4 in C-PCM water, in PySCF, 5 runs (3 to 13 atoms): 15 to 107 s each on 4 vCPUs (AMD EPYC).", "vibrations by B3LYP-D4 in C-PCM water, in PySCF, 5 runs (3 to 13 atoms): 7 to 149 s each on 4 vCPUs (AMD EPYC, Intel Xeon).", "def2-TZVPD single points in PySCF, in four functionals in SMD water, and in ωB97M-V also in C-PCM and a vacuum, 11 runs (3 to 22 atoms): 18 to 389 s each on 4 vCPUs (AMD EPYC, Intel Xeon)."]}